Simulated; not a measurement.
{"formula": "BaCaAs2O7", "space_group": "P-1", "property": "Seebeck coefficient against doping and temperature", "of": {"carriers": "holes"}, "method": {"name": "Boltzmann equation at a constant relaxation time, on r²SCAN's bands with spin–orbit coupling", "program": "The DFT code and BoltzTraP2 26.3.1", "known_error": "In our only tests with gaps over 1 eV in r²SCAN, on three oxides and TiCoSb, whose gaps reach 2.2 eV, it fell short of all 14 measured coefficients, typically by a third."}, "notes": ["BoltzTraP2 interpolated the bands from 166 k-points that symmetry leaves distinct, and misses further points near the edges by about 1 meV.", "Each mass is that of one parabolic band with as many holes and the same conductivity or Seebeck coefficient.", "The values without an axis are for grains of all orientations side by side. In so low a symmetry the axes are the conductivity's principal ones, which are found anew at each doping and temperature.", "While one sign of carrier conducts, the coefficient depends on how the relaxation time changes with energy, and not on its length. The second set of values has scattering in proportion to the density of states, which in doped crystals missed measurements by more, nearly always falling short, and sometimes had the wrong sign.", "Doping only moves the Fermi level in the static crystal's bands, which is crude at 10²¹ per cm³. Phonon drag and polarons are left out, and whether the crystal can be so doped or so heated isn't calculated.", "The remaining notes are on the crystal's structure and ground state.", "The gap in r²SCAN is typically 20 to 30% too narrow, by our tests."], "caution": "Some of these results are doubtful; see the notes after them.", "structure": {"cell": {"a": 5.942, "b": 7.29, "c": 7.833, "alpha": 101.17, "beta": 90.28, "gamma": 95.83}, "sites": [["Ba", "2i", 0.22, 0.2685, 0.4336], ["Ca", "2i", 0.195, 0.1611, 0.8966], ["As", "2i", 0.2844, 0.6661, 0.8946], ["As", "2i", 0.3, 0.7704, 0.3112], ["O", "2i", 0.0824, 0.9013, 0.321], ["O", "2i", 0.0892, 0.8181, 0.8868], ["O", "2i", 0.2212, 0.4514, 0.7776], ["O", "2i", 0.2705, 0.6132, 0.1075], ["O", "2i", 0.2817, 0.6375, 0.462], ["O", "2i", 0.4499, 0.1015, 0.681], ["O", "2i", 0.4549, 0.233, 0.1254]], "relaxed_in": "r²SCAN", "starting_structure": "a guess, made by putting other elements into another crystal's structure, and relaxing or resizing it with learned potentials"}, "values": {"net_doping_per_cm3": [1e+18, 1e+19, 1e+20, 1e+21], "seebeck_coefficient_microvolt_per_K": {"300 K": [748, 550, 352, 158], "600 K": [802, 604, 405, 206], "900 K": [835, 637, 438, 240]}, "seebeck_coefficient_with_scattering_by_density_of_states_microvolt_per_K": {"300 K": [709, 511, 313, 120], "600 K": [778, 580, 381, 185], "900 K": [816, 618, 420, 222]}, "seebeck_coefficient_by_axis_microvolt_per_K": {"best conducting": {"300 K": [743, 545, 347, 152], "600 K": [793, 594, 396, 196], "900 K": [823, 624, 426, 226]}, "second": {"300 K": [751, 552, 354, 162], "600 K": [810, 612, 413, 215], "900 K": [842, 643, 445, 246]}, "third": {"300 K": [796, 598, 400, 201], "600 K": [849, 651, 452, 254], "900 K": [894, 696, 497, 300]}}, "conductivity_over_relaxation_time_1e18_per_ohm_m_s": {"300 K": [0.0032, 0.032, 0.32, 2.9], "600 K": [0.0021, 0.021, 0.21, 1.9], "900 K": [0.0015, 0.015, 0.15, 1.4]}, "conductivity_over_relaxation_time_by_axis_1e18_per_ohm_m_s": {"best conducting": {"300 K": [0.0065, 0.065, 0.64, 5.7], "600 K": [0.0039, 0.039, 0.39, 3.5], "900 K": [0.0027, 0.027, 0.26, 2.4]}, "second": {"300 K": [0.0027, 0.027, 0.27, 2.4], "600 K": [0.0018, 0.018, 0.18, 1.7], "900 K": [0.0013, 0.013, 0.13, 1.3]}, "third": {"300 K": [0.00051, 0.0051, 0.051, 0.53], "600 K": [0.00046, 0.0046, 0.046, 0.45], "900 K": [0.00042, 0.0042, 0.042, 0.42]}}, "fermi_level_below_the_valence_band_top_eV": {"300 K": [-0.17, -0.11, -0.05, 0.02], "600 K": [-0.4, -0.28, -0.16, -0.03], "900 K": [-0.64, -0.46, -0.28, -0.1]}, "conductivity_mass_in_electron_masses": {"300 K": [8.7, 8.7, 8.8, 9.8], "600 K": [14, 14, 14, 15], "900 K": [19, 19, 19, 21]}, "seebeck_mass_in_electron_masses": {"300 K": [7.2, 7.2, 7.1, 6.6], "600 K": [5.5, 5.5, 5.4, 5.1], "900 K": [4.7, 4.7, 4.7, 4.5]}, "highest_power_factor_over_relaxation_time_1e10_W_per_m_K2_s": {"300 K": 7.3, "600 K": 8.0, "900 K": 7.9}, "doping_at_that_power_factor_per_cm3": {"300 K": 8e+20, "600 K": 1e+21, "900 K": 1e+21}, "seebeck_coefficient_at_that_power_factor_microvolt_per_K": {"300 K": 180, "600 K": 206, "900 K": 240}, "gap_of_these_bands_eV": 4.56}, "ground_state": {"method": "r²SCAN", "program": "dft", "energy_above_hull_meV_per_atom": 0, "magnetic_order": "none"}, "notes_on_the_results": {"notes": ["The holes are so heavy that they may hop rather than move in bands, which the calculation assumes.", "The bands have a gap of 4.56 eV, against a gap of 4.56 eV without spin–orbit coupling.", "Within 0.3 eV of their top, the valence bands have maxima at the zone-boundary point k = (0, 0.5, −0.5) (one valley), at the zone-boundary point k = (0, 0.5, 0) (one valley, 0.04 eV lower), at the zone-boundary point k = (0, 0, 0.5) (one valley, 0.19 eV lower) and at a point near k = (0.03, −0.02, 0.27) (2 valleys, 0.25 eV lower). Here k is in the reciprocal axes of the conventional cell. Valleys with a barrier of under 15 meV between them count as one.", "The highest power factor is sought among the dopings of 10¹⁷ to 10²¹ per cm³ that give the coefficient the carriers' own sign, and leave the Fermi level within 0.5 eV of the gap. At 600 and 900 K it is still rising at one of those limits."]}, "run_times": {"this_property": ["r²SCAN+SOC single point with band energies, 3 runs (22 atoms, 36 k-points): from 33 s (bands at 32 k-points) to 1.7 min (bands at 103 k-points) on 16 vCPUs (Intel Xeon), summing to 3.8 min.", "BoltzTraP2, band interpolation and Boltzmann transport (22 atoms, 20 bands, 166 irreducible k-points): 6 s on 4 vCPUs (AMD EPYC).", "BoltzTraP2, band interpolation and search for valleys (22 atoms, 20 bands, 166 irreducible k-points): 3 s on 4 vCPUs (AMD EPYC).", "Together these used 61 vCPU-minutes."]}}